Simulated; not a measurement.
{"formula": "Y3TaO7", "space_group": "C222_1", "property": "Raman spectrum", "method": {"name": "harmonic modes at Γ, from force constants, Born charges and Raman tensors by perturbation theory in r²SCAN, with Placzek's formula for a powder's areas at 532 nm and 300 K, off resonance", "program": "The DFT code, with our own scripts for the modes, their symmetries and their areas", "known_error": "In our tests on 40 insulators, half of 110 measured Raman lines were met within 1.4%, and nine in ten within 7%; the line of largest area was the one that is measured strongest in 8 of 10 crystals (whose spectra we took from memory), and no efficiency was set against a measured one."}, "notes": ["Strongest means of largest area. Widths aren't calculated, and a narrow line may stand taller.", "Polar modes are given at their transverse frequencies, with only the Raman area that is scattered near those. Their longitudinal and oblique waves scatter at other frequencies, and are left out of the lines, the total and the shares.", "Stability away from Γ wasn't calculated.", "The values leave out spin–orbit coupling.", "The remaining notes are on the crystal's structure and ground state.", "In a wide-gap oxide of Ti, V, Nb, Ta, Mo or W, the gap in r²SCAN is typically 0 to 15% below the measured edge of absorption, by our tests."], "structure": {"cell": {"a": 7.506, "b": 10.491, "c": 7.431}, "sites": [["Y", "4a", -0.0327, 0, 0], ["Y", "8c", 0.2328, 0.2675, 0.2579], ["Ta", "4a", 0.4982, 0, 0], ["O", "4b", 0, 0.1396, 0.25], ["O", "4b", 0, 0.4331, 0.25], ["O", "4b", 0, 0.8711, 0.25], ["O", "8c", 0.1803, 0.3717, 0.5423], ["O", "8c", 0.2046, 0.3772, 0.9755]], "relaxed_in": "r²SCAN", "starting_structure": "a measured one from the Crystallography Open Database"}, "values": {"lines_allowed_by_symmetry": 63, "strongest_line_cm-1": 791, "strongest_line_percent_of_area": 19, "strongest_line_efficiency_1e-9_per_cm_per_sr": 100, "total_efficiency_1e-9_per_cm_per_sr": 540, "lines": [{"frequency_cm-1": 86, "symmetry": "B1", "area_percent_of_strongest": 10, "kinetic_energy_and_motion": "Y 57%, O 31%"}, {"frequency_cm-1": 102, "symmetry": "A", "area_percent_of_strongest": 33, "kinetic_energy_and_motion": "Y 82%, O 17%"}, {"frequency_cm-1": 111, "symmetry": "A", "area_percent_of_strongest": 24, "kinetic_energy_and_motion": "Y 51%, Ta 42%"}, {"frequency_cm-1": 161, "symmetry": "A", "area_percent_of_strongest": 18, "kinetic_energy_and_motion": "Y 50%, Ta 32%, O 18%"}, {"frequency_cm-1": 305, "symmetry": "A", "area_percent_of_strongest": 20, "kinetic_energy_and_motion": "O 93%"}, {"frequency_cm-1": 317, "symmetry": "A", "area_percent_of_strongest": 18, "kinetic_energy_and_motion": "O 80%"}, {"frequency_cm-1": 359, "symmetry": "B3", "area_percent_of_strongest": 75, "kinetic_energy_and_motion": "O 99%"}, {"frequency_cm-1": 416, "symmetry": "A", "area_percent_of_strongest": 30, "kinetic_energy_and_motion": "O 99%"}, {"frequency_cm-1": 791, "symmetry": "A", "area_percent_of_strongest": 100, "kinetic_energy_and_motion": "O 100%; stretches Ta–O"}, {"frequency_cm-1": 893, "symmetry": "B3", "area_percent_of_strongest": "<1", "kinetic_energy_and_motion": "O 99%; stretches Ta–O"}], "other_lines_cm-1": [98, 99, 107, 131, 135, 141, 146, 152, 166, 175, 182, 188, 196, 213, 223, 224, 233, 233, 234, 254, 259, 274, 278, 283], "optical_modes_by_where_symmetry_allows_them": {"Raman": "14A", "Raman and infrared": "18B1 + 15B2 + 16B3"}, "mean_electronic_permittivity": 4.19}, "ground_state": {"method": "r²SCAN", "program": "dft", "energy_above_hull_meV_per_atom": 0, "magnetic_order": "none"}, "notes_on_the_results": {"notes": ["Of the 63 lines, 10 are described in full, and 29 of the highest aren't listed at all. What is described has about 62% of the area, and takes in the 8 strongest."]}, "run_times": {"this_property": ["r²SCAN DFPT Γ-point phonons, permittivity and Born charges with their ground state (22 atoms, 36 k-points, 144-point k-mesh for the field's response in a reduced basis): 5.0 min on 16 vCPUs (AMD EPYC).", "r²SCAN DFPT Raman tensors and χ⁽²⁾ with their ground state (22 atoms, 3×3×3 k-mesh, 4×4×4 k-mesh for the field's response in a reduced basis): 17 min on 16 vCPUs (AMD EPYC).", "Together these used 5.8 vCPU-hours."]}}